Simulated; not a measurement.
{"formula": "Sr2Pt3Sn", "space_group": "R-3m", "property": "Mössbauer parameters", "of": {"nucleus": "119Sn"}, "method": {"name": "r²SCAN", "program": "dft", "known_error": "In our tests its isomer shifts missed 27 measured ones by 0.12 mm/s on average, and its splittings were typically a quarter off, and too large for tin(II)."}, "notes": ["The parameters are for atoms at rest. Velocities are for the γ ray of 23.87 keV. The splitting has the sign of eQVzz, for the excited level's tabulated quadrupole moment Q of −132 mb (Stone, IAEA, INDC(NDS)-0833, 2021).", "The isomer shift is against CaSnO₃ or SnO₂, from the density at the nucleus by a straight line that is fitted to the measured shifts of 27 sites. How well it ranks similar crystals hasn't been tested.", "Spin–orbit coupling is left out, which can move the gradients at and beside Pt and Sn. In our tests it moved some heavy elements' by next to nothing, and Bi's in Bi₂Se₃ by over half."], "values": {"sites": {"Sn": {"isomer_shift_mm_per_s": 1.58, "quadrupole_splitting_mm_per_s": -0.25, "Vzz_1e21_V_per_m2": 3.0, "asymmetry": 0, "Vzz_axis": "along c"}}}, "structure": {"cell": {"a": 5.804, "c": 13.217}, "sites": [["Sr", "6c", 0, 0, 0.3769], ["Pt", "9d", 0.5, 0, 0.5], ["Sn", "3a", 0, 0, 0]], "relaxed_in": "r²SCAN", "starting_structure": "a calculated one from the Alexandria database"}, "ground_state": {"method": "r²SCAN", "program": "dft", "energy_above_hull_meV_per_atom": 55, "magnetic_order": "none"}, "notes_on_the_results": {"notes": ["By Löwdin's projections, Sn's valence shell holds 1.27 s and 2.85 p electrons, of which the p orbital along the axis of Vzz holds 0.92 electrons, and the two across it 0.97 each on average. These counts move charge from anions to cations, so they compare only between sites with like neighbours, and to about 0.03 electron. In our tests an imbalance of under 0.2 electron followed the gradient poorly. In a few test crystals an s electron was worth about +3.6 mm/s of shift, and a p electron −0.4."]}, "run_times": {"this_property": ["r²SCAN single point with electric field gradients (6 atoms, 15×15×15 k-mesh): 15 s on 16 vCPUs (AMD EPYC).", "r²SCAN single point with electric field gradients (6 atoms, 12×12×12 k-mesh): 30 s on 4 vCPUs (AMD EPYC).", "r²SCAN single point (6 atoms, 9×9×9 k-mesh): 21 s on 4 vCPUs (AMD EPYC).", "Together these used 7.4 vCPU-minutes."]}}